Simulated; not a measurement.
{"formula": "Rb2S", "space_group": "Fm-3m", "property": "relaxed structure and ground state", "method": {"name": "r²SCAN", "program": "dft", "in_general": "The crystal is relaxed with density functional theory in a plane-wave PAW code, using r²SCAN, a meta-GGA functional, with spin. DFT starts from a learned potential's guess (PET-MAD or PET-OMat) where that lies near the starting structure, and from the starting structure too where the guess goes far. A few collinear magnetic orders are tried wherever a moment survives, and the relaxation keeps the starting symmetry unless such an order lowers it. All this is at 0 K, for perfectly ordered crystals, without zero-point energy, spin–orbit coupling, a Hubbard U or long-range dispersion forces."}, "structure": {"cell": {"a": 7.77}, "sites": [["Rb", "8c", 0.25, 0.25, 0.25], ["S", "4a", 0, 0, 0]], "relaxed_in": "r²SCAN", "starting_structure": "a measured one from the Crystallography Open Database", "before_relaxation": {"space_group": "Fm-3m", "cell": {"a": 7.65}, "sites": [["Rb", "8c", 0.25, 0.25, 0.25], ["S", "4a", 0, 0, 0]]}}, "values": {"volume_Å3_per_atom": 39.09, "density_g_per_cm3": 2.87, "formation_energy_eV_per_atom": -1.212, "cohesive_energy_eV_per_atom": 2.7, "band_gap_eV": 2.36, "least_direct_gap_eV": 2.73, "magnetic_order": "none"}, "measured": ["Measured at an unlisted temperature: a = 7.650 Å (Wyckoff, Crystal Structures, volume 1, 1963; COD 9009068). The relaxed volume is 4.8% larger."], "notes_on_the_results": {"notes": ["Relaxed Rb₂S: space group Fm-3m, 3 atoms in the primitive cell, 39.09 Å³ per atom, 2.87 g/cm³", "Neighbours: Rb has 4 S at 3.36 Å [RbS₄ tetrahedron]. S has 8 Rb at 3.36 Å [SRb₈ cube]. The shortest Rb–Rb distance is 3.88 Å.", "Formation energy: −1.212 eV per atom, from bcc Rb (space group Im-3m) and orthorhombic S₈ (space group Fddd).", "Cohesive energy: 2.70 eV per atom, from free atoms. The elements' own are Rb 0.75, S 2.95. The calculated values leave out spin–orbit coupling.", "Magnetism: no moments survive from a start with parallel spins.", "Band gap (r²SCAN): 2.36 eV, indirect, from X to Γ. The least direct gap is 2.73 eV, at Γ."]}, "run_times": {"this_calculation": ["r²SCAN single point (3 atoms, 5×5×5 k-mesh, spin-polarised): 3 s on 4 vCPUs (AMD EPYC).", "r²SCAN relaxation, 2 runs (3 atoms): 3 s (5×5×5 k-mesh, 4 steps) and 4 s (7×7×7 k-mesh, 2 steps) on 4 vCPUs (AMD EPYC).", "r²SCAN single point with band energies, 2 runs (3 atoms, 5×5×5 k-mesh): 3 s (bands at 6 k-points) and 4 s (bands at 33 k-points) on 4 vCPUs (AMD EPYC).", "Together these used 68 vCPU-seconds."]}}